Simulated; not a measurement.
{"formula": "Ni2Pd5Au5", "space_group": "C2/m", "property": "magnetocrystalline anisotropy and orbital moments", "method": {"name": "r²SCAN with spin–orbit coupling, in the projected form, by second variation, summed by tetrahedra", "program": "dft", "known_error": "On 20 ferromagnetic metals in our tests, given their measured structures and orders, it had the measured easy direction for 16 and the anisotropy constant within a factor of two for 10, but another order can reverse its sign. r²SCAN has no unique form for spins that can tilt. On 60 random magnets with small cells, in the DFT code but with smearing, older PAW data and coarser k-meshes, the spin–orbit part in its multicollinear form, which we trust less, differed from the projected form's by a median of 21%, and had the other sign for 6. In the projected form, second variation came within 10% of self-consistent runs for 56 of the 58 of those that had both."}, "notes": ["With so heavy an element, second variation can be a third off a self-consistent result.", "The anisotropy is for 0 K, and includes the dipolar energy. We haven't tested the orbital moments against measurements.", "An element's sites are numbered as they come in the structure.", "The remaining notes are on the crystal's structure and ground state.", "r²SCAN can give a metal moments that are too large, or that the real one lacks, and can choose the wrong order."], "caution": "Some of these results are doubtful; see the notes after them.", "values": {"anisotropy_constant_MJ_per_m3": 0.058, "anisotropy_energy_meV_per_magnetic_atom": 0.034, "easy_axis": "b", "hard_axis": "[−0.09 0 1]", "direction_is_clear_of_the_k_point_error": false, "spin_magnetisation_T": 0.16, "orbital_moments_μB": {"spins along b": {"Ni": 0.078, "Pd1": 0.008, "Pd2": 0.007, "Pd3": 0.002, "Au2": 0.017}, "spins along [403]": {"Ni": 0.075, "Pd1": 0.013, "Pd2": 0.011, "Pd3": 0.003, "Au2": 0.023}}}, "structure": {"cell": {"a": 12.067, "b": 3.922, "c": 8.789, "beta": 117.28}, "sites": [["Ni", "4i", 0.3323, 0, 0.0028], ["Pd", "2a", 0, 0, 0], ["Pd", "4i", 0.0904, 0, 0.7665], ["Pd", "4i", 0.1671, 0, 0.5006], ["Au", "2d", 0, 0.5, 0.5], ["Au", "4i", 0.2483, 0, 0.2336], ["Au", "4i", 0.419, 0, 0.7566]], "relaxed_in": "r²SCAN", "starting_structure": "a calculated one from the Alexandria database"}, "ground_state": {"method": "r²SCAN", "program": "dft", "energy_above_hull_meV_per_atom": 56, "magnetic_order": "ferromagnetic", "kind_of_order_is_decided_in_this_method": false}, "notes_on_the_results": {"notes": ["Spin–orbit coupling is added to the collinear state by second variation. In r²SCAN the spin moments within atomic spheres are Ni 1.11, Pd1 0.05, Pd2 0.10, Pd3 0.03, Au2 0.04 μB.", "The easiest direction comes out as b. Spins along [403] cost 0.0337 meV per magnetic atom more, and along [−0.09 0 1], the hardest, 0.1632. The barrier between the first two is K = 0.058 MJ/m³, to within about 0.034 from the k-points and how they are summed. K is too near its error, so which direction is easier isn't settled.", "In meV per magnetic atom, the energy along [403] less that along b is made of +0.043 from spin–orbit coupling in second variation with smearing, −0.012 from removing the smearing and +0.003 from the dipolar fields between the atoms (without a sample's shape). Half the change in each element's spin–orbit energy is Ni +0.142, Pd +0.013, Au −0.050. That splits what two elements cause together equally between them, and would add up to the first part if second order were exact. Here the shares add up to +0.104, which is far from it, so they are at best a rough guide to which element causes the anisotropy.", "Orbital moments are means over a site's atoms, projected on orthogonalised (Löwdin) atomic orbitals, in second variation, and positive where parallel to the atom's spin.", "The anisotropy field 2|K|/M would be 0.94 T and the hardness 1.74, but no field, magnetic hardness or energy product is given as a value, since K's sign isn't settled.", "The dipolar part is summed over the spin density of the run without spin–orbit coupling. It leaves out each atom's field on itself, taking an atom to be all the points that lie nearest to it. With touching spheres as the atoms, it would be +0.0029 meV per magnetic atom, in place of +0.0030.", "In its projected form, r²SCAN sees the spin density only along the direction that is being tested, so a tilt of the spins away from that direction has no exchange field.", "The finest k-mesh has 1,920 points. The directions' energies are summed on it by tetrahedra, which have no smearing but converge more slowly with the k-mesh. The density, the spin and orbital moments and the elements' shares have a Gaussian smearing of 0.1 eV. The PAW data and the cutoff, of 528 eV, are the defaults of the DFT code.", "The remaining notes are on the crystal's structure and ground state.", "The magnetic order is undecided, since the lowest states are too close to rank with confidence."]}, "run_times": {"this_property": ["r²SCAN single point (12 atoms, 240 k-points, spin-polarised): 47 s on 8 vCPUs (Intel Xeon).", "NumPy and SciPy, dipolar sum over the spin density: 5 s on 8 vCPUs (Intel Xeon).", "r²SCAN single point with force-theorem magnetic anisotropy, continued from the converged state (12 atoms, 240 k-points, 1,920-point k-mesh for the non-self-consistent bands, spin-polarised): 6.6 min on 8 vCPUs (Intel Xeon).", "Together these used 59 vCPU-minutes."]}}